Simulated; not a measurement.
{"formula": "CuInHfSeS2", "space_group": "Cmcm", "property": "large polarons", "method": {"name": "r²SCAN, by Fröhlich's model and Feynman's solution of it, from the band masses, the Born charges and the vibrations at Γ", "program": "dft", "known_error": "In our tests on six simple semiconductors and halides, the electrons' coupling lay within 20% of the value that follows from measurements in five (listed by Devreese, arXiv:cond-mat/0004497) and was half of it in CuCl (whose measured phonon we took from memory), and holes, edges of d or f bands and compounds of Pb, Bi or Po weren't tested."}, "notes": ["Spin–orbit coupling is left out. Where an edge is made of the levels of In or Hf or Se, other than s levels, it can change that carrier's mass severalfold, and the other values change with the mass.", "Masses are in electron masses, at the polar phonons' energy from each band edge, and α is the Fröhlich coupling. The model leaves out short-range forces, which can trap a carrier whatever its α.", "Here k is in the reciprocal vectors of the cell that is given.", "The remaining notes are on the crystal's structure and ground state.", "r²SCAN puts Cu's and Ag's filled d levels too high, so such a compound's gap is typically 0.6 to 1.1 eV too narrow, and can close."], "caution": "Some of these results are doubtful; see the notes after them.", "structure": {"cell": {"a": 3.715, "b": 14.321, "c": 9.993}, "sites": [["Cu", "4c", 0, 0.4604, 0.25], ["In", "4c", 0, 0.7548, 0.25], ["Hf", "4a", 0, 0, 0], ["Se", "4c", 0, 0.072, 0.25], ["S", "8f", 0, 0.3815, 0.0532]], "relaxed_in": "r²SCAN", "starting_structure": "a calculated one from the Open Quantum Materials Database"}, "values": {"electron_frohlich_coupling": null, "electron_polaron_binding_meV": null, "electron_polaron_mass_m_e": null, "hole_frohlich_coupling": null, "hole_polaron_binding_meV": null, "hole_polaron_mass_m_e": null, "mean_longitudinal_polar_phonon_meV": null}, "ground_state": {"method": "r²SCAN", "program": "dft", "energy_above_hull_meV_per_atom": 105, "magnetic_order": "none"}, "notes_on_the_results": {"notes": ["A polar vibration is so soft that the coupling depends on small errors in the forces. The lowest polar one lies at 18 cm⁻¹, and its kinetic energy is 72% In and 17% Hf. Adding (2.5 meV)² to the square of each vibration's energy changes the coupling by more than our limit of 8%.", "ε∞ is 10.38 and ε₀ is 61.5, and 1/ε∞ − 1/ε₀, as a mean over directions, is 0.0799. The longitudinal polar modes that screen most lie between 10 and 33 meV. One mean stands for them only roughly. Of all this, only ε∞ counts as a value.", "Electrons, at a point near k = (0.44, 1, 0): the conductivity mass is 0.50, and α uses ⟨√m⟩² = 0.55. Summed over the polar modes, α is 1.65, and with a mean phonon of 20 meV the length √(ħ/2mω) is 18.7 Å. The polaron is bound by 33.2 meV, and its mass is 0.71. With the band's anisotropy, the coupling is taken to add to the polaron's mass as α = 1.85 would in a round band. By direction and band, the masses run from about 0.36 to 1.5 or more, so one mass stands for them only roughly. None of these numbers for the electrons counts as a value, since they rest on that soft vibration, and since in r²SCAN another valley at Γ, or a flat stretch of the band, lies within 0.05 eV of their edge, and the model leaves that out.", "Holes, at the zone-boundary point k = (0, 1, 0): the conductivity mass is 0.55, and α uses ⟨√m⟩² = 0.75. Summed over the polar modes, α is 1.93, and with a mean phonon of 19 meV the length √(ħ/2mω) is 16.2 Å. The polaron is bound by 38.5 meV, and its mass is 0.99. With the band's anisotropy, the coupling is taken to add to the polaron's mass as α = 2.85 would in a round band. By direction and band, the masses run from about 0.23 to 6.3 or more, so one mass stands for them only roughly. At 0.44 Å⁻¹ from this edge the band is still within 0.04 eV of it, where even the heaviest fitted mass would put it 0.12 eV away. So the band is flatter along that way than the model takes it to be, or has another valley there, and these carriers' values are rough. None of these numbers for the holes counts as a value, since they rest on that soft vibration.", "The lowest vibration at Γ, at 18 cm⁻¹, is too near zero to tell whether the crystal would distort.", "With so narrow a calculated gap, ε∞ and a light band's mass can be far off, and the polarons' values with them."]}, "run_times": {"this_property": ["r²SCAN DFPT Γ-point phonons, permittivity and Born charges with their ground state (12 atoms, 120 k-points, 810-point k-mesh for the density and further k-points of its own for the field's response): 5.5 min on 16 vCPUs (Intel Xeon).", "r²SCAN DFPT Γ-point phonons with their ground state (12 atoms, 432 k-points): 3.7 min on 16 vCPUs (Intel Xeon).", "r²SCAN single point with band energies, 2 runs (12 atoms, 120 k-points): 14 s (bands at 56 k-points) and 16 s (bands at 99 k-points) on 16 vCPUs (Intel Xeon).", "r²SCAN single point with band energies, 3 runs (12 atoms, 120 k-points): from 24 s (bands at 1 k-point) to 27 s (bands at 4 k-points) on 4 vCPUs (Intel Xeon), summing to 77 s.", "Together these used 2.7 vCPU-hours."]}}